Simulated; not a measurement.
{"formula": "Y5As2O10Br", "space_group": "C2/m", "property": "relaxed structure and formation energy", "method": {"name": "r²SCAN", "program": "dft", "known_error": "On oxides and halides in our tests, it missed measured formation enthalpies by 0.07 eV per atom and volumes by 1% on average. Its competing phases and elements may have used any of our builds. Put on one zero, their energies agreed within 0.13 meV per atom in nine of ten, but about one magnetic run in fifty ended in another state."}, "notes": ["A learned potential took the relaxation's first steps, and DFT finished it. No distortion of lower symmetry was looked for, except any that an order of spins or orbitals brings, so the crystal may be unstable against one.", "The hull is built from a list of measured and predicted phases of these elements, in the same method. Most of those were relaxed by a learned potential and then loosely by DFT, which in a few left the potential's cell as it was.", "In our tests the cohesive energies of 22 transition metals missed by 0.4 eV per atom on average, and a compound carries its elements' errors in proportion.", "A label such as Y1 counts that element's sites, in the structure's order.", "Our list of phases has no other structure of this formula, so none was compared.", "The gap in r²SCAN is typically 20 to 30% too narrow, by our tests."], "values": {"formation_energy_eV_per_atom": -3.109, "energy_above_hull_meV_per_atom": 3, "cohesive_energy_eV_per_atom": 6.22, "band_gap_eV": 3.47, "gap_is_direct": false, "least_direct_gap_eV": 3.6, "density_g_per_cm3": 5.27, "volume_Å3_per_atom": 14.6, "magnetic_order": "none", "dimensions_of_bonding": 3, "is_polar": false, "nearest_neighbours_Å": {"As–O": 1.75, "Y–O": 2.21, "As–Br": 3.12}, "neighbours": {"Y1": "8 O (4 at 2.36 and 4 at 2.45 Å) [YO₈ cube]", "Y2": "6 O (2 at 2.25, 2 at 2.27 and 2 at 2.41 Å) and 1 Br at 3.43 Å", "Y3": "6 O at 2.21 to 2.45 Å and 2 Br at 3.33 Å", "As": "3 O (1 at 1.75 and 2 at 1.81 Å) and 1 Br at 3.12 Å [AsO₃ trigonal pyramid]", "O1": "1 As at 1.75 Å and 2 Y at 2.24 and 2.45 Å", "O2": "4 Y at 2.21 to 2.36 Å", "O3": "1 As at 1.81 Å and 3 Y (1 at 2.41, 1 at 2.42 and 1 at 2.45 Å)", "Br": "2 As at 3.12 Å and 6 Y (4 at 3.33 and 2 at 3.43 Å)"}, "shortest_distances_of_other_pairs_Å": {"Y–As": 3.3, "Y–Y": 3.51}, "lowest_mixture_of_other_formulas": [{"formula": "Y4O4(AsO4)Br", "space_group": "P4_2/m", "share_of_atoms": 0.778, "formation_energy_eV_per_atom": -3.224, "structure_is_by_analogy": true}, {"formula": "Y2O3", "space_group": "Ia-3", "share_of_atoms": 0.111, "formation_energy_eV_per_atom": -3.871, "structure_is_from": "the Materials Project"}, {"formula": "YAsO4", "space_group": "I4_1/amd", "share_of_atoms": 0.067, "formation_energy_eV_per_atom": -2.621, "structure_is_from": "the Materials Project"}, {"formula": "As", "share_of_atoms": 0.044}], "energy_above_that_mixture_meV_per_atom": 3}, "structure": {"cell": {"a": 11.992, "b": 5.542, "c": 8.761, "beta": 115.49}, "sites": [["Y", "2a", 0, 0, 0], ["Y", "4i", 0.257, 0, 0.8809], ["Y", "4i", 0.4999, 0, 0.2895], ["As", "4i", 0.2166, 0, 0.3919], ["O", "4i", 0.3668, 0, 0.4064], ["O", "8j", 0.1194, 0.2525, 0.9117], ["O", "8j", 0.1425, 0.238, 0.2409], ["Br", "2c", 0, 0, 0.5]], "relaxed_in": "r²SCAN", "before_relaxation": {"source": "a guess, made by putting other elements into another crystal's structure, and relaxing or resizing it with learned potentials", "space_group": "C2/m", "cell": {"a": 11.992, "b": 5.547, "c": 8.738, "beta": 115.1}, "sites": [["Y", "2a", 0, 0, 0], ["Y", "4i", 0.2577, 0, 0.8808], ["Y", "4i", 0.4985, 0, 0.2889], ["As", "4i", 0.216, 0, 0.3928], ["O", "4i", 0.3669, 0, 0.4086], ["O", "8j", 0.1197, 0.2522, 0.9116], ["O", "8j", 0.142, 0.2388, 0.2414], ["Br", "2c", 0, 0, 0.5]]}}, "notes_on_the_results": {"notes": ["Through its 8 O, Y1 shares edges with 10 Y and 2 As. Through its 6 O and 1 Br, Y2 shares edges with 9 Y, and corners with 3 Y and 4 As. Through its 6 O and 2 Br, Y3 shares a face with 1 Y, edges with 6 Y and 2 As, and corners with 6 Y and 4 As. Through its 3 O and 1 Br, As shares edges with 3 Y, and corners with 8 Y and 1 As (As–Br–As 180°).", "The formation energy is relative to hcp Y (ferromagnetic in r²SCAN, unlike the real metal; the moments lower that metal by about 40 meV per Y atom), black As (not its usual form), O₂ molecules and solid Br₂.", "The relaxed crystal is itself among the listed phases, one built by analogy with a form of Nd₅As₂O₁₀Cl.", "No moments survive from a start with parallel spins.", "The band gap is indirect, from Γ to the zone-boundary point k = (1, 0, −0.5). The least direct gap lies at Γ. Here k is in the reciprocal axes of the conventional cell."]}, "run_times": {"relaxation_and_ground_state": ["The learned potential PET-MAD, first guess at the structure, which DFT may not use (18 atoms): 10 s on 4 vCPUs (Intel Xeon).", "r²SCAN single point (18 atoms, 45 k-points, spin-polarised): 16 s on 4 vCPUs (AMD EPYC).", "r²SCAN single point (18 atoms, 192 k-points): 8 s on 16 vCPUs (AMD EPYC).", "r²SCAN relaxation (18 atoms, 45 k-points, 6 steps): 10 s on 16 vCPUs (AMD EPYC).", "r²SCAN single point with band energies (18 atoms, 45 k-points, bands at 78 k-points): 10 s on 16 vCPUs (AMD EPYC).", "r²SCAN single point with band energies (18 atoms, 45 k-points, bands at 22 k-points): 15 s on 4 vCPUs (Intel Xeon).", "Together these used 10 vCPU-minutes."]}}